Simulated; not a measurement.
{"formula": "PbRe2O6", "space_group": "R-3m", "property": "relaxed structure and formation energy", "method": {"name": "r²SCAN", "program": "dft", "known_error": "On oxides and halides in our tests, it missed measured formation enthalpies by 0.07 eV per atom and volumes by 1% on average. Its competing phases and elements may have used any of our builds. Put on one zero, their energies agreed within 0.13 meV per atom in nine of ten, but about one magnetic run in fifty ended in another state."}, "notes": ["A learned potential took the relaxation's first steps, and DFT finished it. No distortion of lower symmetry was looked for, except any that an order of spins or orbitals brings, so the crystal may be unstable against one.", "The values with spin–orbit coupling rest on a further run, with no atom moved and the spins started along c. All the others leave it out. In our tests on four compounds of Pb, formation energies lay 0.12 eV per atom below measured enthalpies on average without the coupling, and 0.03 below with it.", "The hull is built from a list of measured and predicted phases of these elements, in the same method. Most of those were relaxed by a learned potential and then loosely by DFT, which in a few left the potential's cell as it was.", "In our tests the cohesive energies of 22 transition metals missed by 0.4 eV per atom on average, and a compound carries its elements' errors in proportion.", "Without spin–orbit coupling, which lowers free atoms of Tl, Pb, Bi and Po, the cohesive energy is too high.", "The states at the Fermi level are averaged over about 0.1 eV.", "A label such as Pb1 counts that element's sites, in the structure's order.", "The formation energy is relative to fcc Pb, hcp Re and O₂ molecules.", "Our list of phases has no other structure of this formula, so none was compared.", "Without a U, r²SCAN can turn an insulating oxide or halide with moments into a metal.", "The magnetic orders were compared without spin–orbit coupling, which is strong on Re, and can change which is lowest.", "r²SCAN can give a metal moments that are too large, or that the real one lacks, and can choose the wrong order."], "caution": "Some of these results are doubtful; see the notes after them.", "structure": {"cell": {"a": 10.458, "c": 11.148}, "sites": [["Pb", "3a", 0, 0, 0], ["Pb", "6c", 0, 0, 0.3245], ["Re", "18g", 0.3488, 0, 0.5], ["O", "18f", 0.2958, 0, 0], ["O", "18h", 0.0958, 0.9042, 0.8131], ["O", "18h", 0.1529, 0.8471, 0.4779]], "relaxed_in": "r²SCAN", "before_relaxation": {"source": "a calculated one from the Materials Project", "space_group": "R-3m", "cell": {"a": 10.497, "c": 11.213}, "sites": [["Pb", "3a", 0, 0, 0], ["Pb", "6c", 0, 0, 0.3217], ["Re", "18g", 0.3478, 0, 0.5], ["O", "18f", 0.2964, 0, 0], ["O", "18h", 0.0961, 0.9039, 0.8138], ["O", "18h", 0.1542, 0.8458, 0.4778]]}}, "values": {"formation_energy_eV_per_atom": -1.63, "energy_above_hull_meV_per_atom": 12, "cohesive_energy_eV_per_atom": 5.51, "band_gap_eV": 0.0, "states_at_fermi_level_per_eV_per_atom": 0.26, "unenhanced_sommerfeld_coefficient_mJ_per_K2_per_mol_of_atoms": 0.62, "density_g_per_cm3": 9.56, "volume_Å3_per_atom": 13.03, "magnetic_order": "antiferromagnetic", "kind_of_order_is_decided_in_this_method": false, "net_moment_μB_per_formula_unit": 0.0, "formation_energy_with_spin_orbit_eV_per_atom": -1.592, "band_gap_with_spin_orbit_eV": 0.0, "states_at_fermi_level_with_spin_orbit_per_eV_per_atom": 0.32, "dimensions_of_bonding": 3, "is_polar": false, "nearest_neighbours_Å": {"Re–O": 1.88, "Pb–O": 2.32}, "neighbours": {"Pb1": "12 O (6 at 2.71 and 6 at 3.09 Å)", "Pb2": "3 O at 2.32 Å [PbO₃ trigonal pyramid]", "Re": "6 O (2 at 1.88, 2 at 1.89 and 2 at 2.05 Å) [ReO₆ octahedron, angles 79 to 97°]", "O1": "2 Re at 1.89 Å (161° apart) and 1 Pb at 3.09 Å", "O2": "2 Re at 2.05 Å (101° apart) and 2 Pb at 2.32 and 2.71 Å", "O3": "2 Re at 1.88 Å (152° apart)"}, "shortest_distances_of_other_pairs_Å": {"Re–Re": 3.16, "Pb–Pb": 3.62, "Pb–Re": 3.84}, "lowest_mixture_of_other_formulas": [{"formula": "Pb4Re6O19", "space_group": "I23", "share_of_atoms": 0.716, "formation_energy_eV_per_atom": -1.621, "structure_is_from": "Alexandria"}, {"formula": "ReO2", "space_group": "Pbcn", "share_of_atoms": 0.148, "formation_energy_eV_per_atom": -1.644, "structure_is_from": "the Materials Project"}, {"formula": "PbRe2O8", "space_group": "P31m", "share_of_atoms": 0.136, "formation_energy_eV_per_atom": -1.746, "structure_is_from": "the Materials Project"}], "energy_above_that_mixture_meV_per_atom": 12}, "notes_on_the_results": {"notes": ["Through its 12 O, Pb1 shares faces with 2 Pb, and edges with 12 Re. Through its 3 O, Pb2 shares a face with 1 Pb, and corners with 6 Re. Through its 6 O, Re shares edges with 2 Pb and 1 Re, and corners with 2 Pb and 4 Re (Re–O–Re 152 to 161°).", "The relaxed crystal is itself among the listed phases, one from the Materials Project, and the Materials Project or the COD lists a sample in its space group.", "The magnetic order is undecided, since the lowest states are too close to rank with confidence."]}, "run_times": {"relaxation_and_ground_state": ["The learned potential PET-MAD, first guess at the structure, which DFT may not use (27 atoms): 12 s on 4 vCPUs (Intel Xeon).", "r²SCAN single point, 4 runs (27 atoms): from 12 s (54 k-points, light settings) to 35 s (54 k-points, spin-polarised, light settings) on 4 vCPUs (AMD EPYC), summing to 94 s.", "r²SCAN single point, 9 runs (spin-polarised, light settings): from 10 s (54 atoms, 3×3×3 k-mesh) to 32 s (27 atoms, 54 k-points) on 16 vCPUs (AMD EPYC), summing to 2.9 min.", "r²SCAN relaxation, 13 runs (27 atoms): from 15 s (275 k-points, 3 steps) to 3.2 min (128 k-points, spin-polarised, 9 steps) on 16 vCPUs (AMD EPYC), summing to 19 min.", "r²SCAN single point with band energies (27 atoms, 275 k-points, bands at 100 k-points, spin-polarised): 83 s on 16 vCPUs (AMD EPYC).", "r²SCAN single point with density of states (27 atoms, 54 k-points, 432-point k-mesh for the density of states, spin-polarised): 39 s on 16 vCPUs (AMD EPYC).", "r²SCAN+SOC single point with density of states (27 atoms, 54 k-points, 432-point k-mesh for the density of states): 1.7 min on 16 vCPUs (AMD EPYC).", "Together these used 7.0 vCPU-hours."]}}